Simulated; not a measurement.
{"formula": "ICl", "space_group": "P2_1/c", "property": "spin–orbit splittings at the band edges", "method": {"name": "r²SCAN with spin–orbit coupling", "program": "dft", "known_error": "In our tests on 11 semiconductors with no atom heavier than tellurium, r²SCAN's split-off energies were typically 5% under the measured ones (in Carrier and Wei, arXiv:cond-mat/0403409), while its gaps are usually too narrow, and its spin splittings have had only one test against measurement (Sakano et al., arXiv:1205.3005)."}, "notes": ["The bands, and so the gap, were made self-consistent with spin–orbit coupling, with no atom moved.", "The crystal has an inversion, which with time reversal keeps every level twofold, so no band's spins are split.", "Coordinates of k are in the reciprocal axes of the conventional cell.", "The remaining notes are on the crystal's structure and ground state.", "The gap of a halide in r²SCAN+rVV10 is typically 25 to 35% too narrow, by our tests."], "values": {"r²SCAN_gap_without_the_coupling_eV": 1.58, "r²SCAN_gap_with_the_coupling_eV": 1.49, "valence_top_at": "zone-boundary point k = (0.5, 0, 0)", "conduction_bottom_at": "near k = (0.5, 0.44, 0)", "valence_spin_splitting_meV": 0, "valence_spin_splitting_coefficient_α_eV_Å": 0, "conduction_spin_splitting_meV": 0, "conduction_spin_splitting_coefficient_α_eV_Å": 0}, "structure": {"cell": {"a": 8.884, "b": 8.109, "c": 7.385, "beta": 91.13}, "sites": [["I", "4e", 0.0254, 0.1176, 0.2571], ["I", "4e", 0.3116, 0.0218, 0.1151], ["Cl", "4e", 0.2347, 0.6942, 0.1214], ["Cl", "4e", 0.4015, 0.1979, 0.5963]], "relaxed_in": "r²SCAN+rVV10", "starting_structure": "a calculated one from the Materials Project"}, "ground_state": {"method": "r²SCAN+rVV10", "program": "dft", "energy_above_hull_meV_per_atom": 0, "magnetic_order": "none"}, "notes_on_the_results": {"notes": ["Without the coupling, neither edge is a threefold level that lies clear of the other bands, so no split-off energy is given."]}, "run_times": {"this_property": ["r²SCAN single point (16 atoms, 3×3×3 k-mesh): 14 s on 4 vCPUs (AMD EPYC).", "r²SCAN single point (16 atoms, 72 k-points): 12 s on 16 vCPUs (AMD EPYC).", "r²SCAN single point with band energies, 3 runs (16 atoms, 3×3×3 k-mesh): from 12 s (bands at 42 k-points) to 19 s (bands at 82 k-points) on 16 vCPUs (AMD EPYC), summing to 44 s.", "r²SCAN+SOC single point with band energies (16 atoms, 3×3×3 k-mesh, with a search for the band edges over many further k-points): 24 s on 16 vCPUs (AMD EPYC).", "Together these used 22 vCPU-minutes."]}}